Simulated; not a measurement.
{"formula": "SrIrO3", "space_group": "C2/c", "property": "band gap", "method": {"name": "HSE06, without phonons or spin–orbit coupling", "program": "dft", "known_error": "In our one test on a magnet of a 4d or 5d metal HSE06's gap was about 2 eV wider than the measured one, and in 44 magnetic insulators of 3d metals it missed by 0.7 eV on average."}, "notes": ["The least direct gap is taken within one spin.", "HSE06's band edges were sought on its k-mesh, at points where the ground state's bands lie at or near their edges, and where its own levels pointed to a narrower gap. So a place that symmetry doesn't fix is usually taken from those bands, and is only rough.", "HSE06 with spin–orbit coupling isn't set up here for magnets.", "Spin–orbit coupling, which is left out, may change this gap.", "An atomic sphere holds only a third to three quarters of a 4d or 5d ion's spin.", "Coordinates of k are in the reciprocal axes of the conventional cell.", "The remaining notes are on the crystal's structure and ground state.", "The crystal's structure is within 0.1 Å of space group R-3c.", "Without a U, r²SCAN can turn an insulating oxide or halide with moments into a metal.", "The magnetic orders were compared without spin–orbit coupling, which is strong on Ir, and can change which is lowest.", "r²SCAN can give a metal moments that are too large, or that the real one lacks, and can choose the wrong order."], "caution": "Some of these results are doubtful; see the notes after them.", "structure": {"cell": {"a": 9.409, "b": 5.671, "c": 5.496, "beta": 123.1}, "sites": [["Sr", "4e", 0, 0.2486, 0.25], ["Ir", "4c", 0.25, 0.25, 0], ["O", "4e", 0, 0.6749, 0.25], ["O", "8f", 0.2112, 0.0327, 0.679]], "relaxed_in": "r²SCAN", "starting_structure": "a calculated one from the Open Quantum Materials Database"}, "values": {"band_gap_eV": 0.43, "gap_type": "indirect", "valence_top_at": "zone-boundary point k = (0.5, 0.5, −0.5)", "conduction_bottom_at": "near k = (0.55, 0.06, −0.06)", "least_direct_gap_eV": 0.59, "least_direct_gap_at": "near k = (0.41, 0.06, −0.06)", "band_gap_with_spin_orbit_eV": null, "sizes_of_the_largest_moments_within_atomic_spheres_μB": {"Ir": 0.5, "O": 0.11}}, "measured": ["Measured on SrIrO3 (Pnma): band gap 0 eV (a metal, no gap)."], "ground_state": {"method": "r²SCAN", "program": "dft", "energy_above_hull_meV_per_atom": 57, "band_gap_eV": 0.0, "band_gap_with_spin_orbit_eV": 0.0, "magnetic_order": "ferromagnetic"}, "notes_on_the_results": {"notes": ["Both edges belong to the minority spin.", "HSE06's state is the lower of two that were found with the d or f orbitals filled differently, by 6 meV per atom.", "HSE06 can hold up moments and open a false gap in a compound of a 4d or 5d metal that is really a metal, as many ruthenates and molybdates are.", "The remaining notes are on the crystal's structure and ground state.", "The crystal lies 57 meV per atom above another structure of this formula, one built by analogy with a form of CaIrO₃, in space group Cmcm.", "Another structure of this formula, one from the Materials Project in space group C2/c, lies 21 meV per atom below the crystal.", "Spin–orbit coupling takes the ground state's largest spin moment from 0.47 to 0.17 μB."]}, "run_times": {"this_property": ["HSE06 single point with band energies, 5 runs (10 atoms, 5×5×5 k-mesh, spin-polarised): from 65 s to 1.9 min (both of those: bands at 13 k-points) on 16 vCPUs, summing to 7.7 min.", "PBEsol+U single point, 5 runs (10 atoms, 3×3×3 k-mesh, spin-polarised): 8 to 11 s each on 4 vCPUs (Intel Xeon), summing to 52 s.", "PBEsol+U search for the lowest filling of the orbitals (10 atoms, 3×3×3 k-mesh, spin-polarised, light settings): 2.1 min on 4 vCPUs (Intel Xeon).", "PBEsol+U single point (10 atoms, 3×3×3 k-mesh, spin-polarised): 6 s on 4 vCPUs (Intel Xeon).", "Together these used 2.3 vCPU-hours."]}}